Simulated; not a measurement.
{"formula": "Ti2CoPd", "space_group": "P4/mmm", "property": "optical response and colour of a metal", "method": {"name": "r²SCAN", "program": "dft", "known_error": "In our tests on 21 metals, its reflectance near 633 nm missed the measured one by 4 percentage points in the median, but by 19 to 28 in copper, TiN and AuAl₂, and in an earlier test by 38 in VN."}, "notes": ["The spectrum is that of independent particles, without local fields or spin–orbit coupling. The free electrons' damping isn't calculated, but taken as 0.1 eV. The transitions between bands are smeared by 0.1 eV, and their lifetimes, which would smooth peaks and dips, are left out.", "A reflectance is a flat surface's at normal incidence, and the colour is that of its mirror reflection in daylight. They and ε are means over polarisations. The film is free-standing and has that mean ε, and the sunlight is AM1.5G. The sphere is far smaller than the wavelength, and a value for a range is a mean over photon energy. The dip is the lowest clear local minimum from 390 to 750 nm, and its place is only rough.", "These are the figures of the magnetic order that is given, and can change much with that order. The plasma energy and colour can be far off if the moments are false.", "The lowest plasmon is taken as the first energy at which ε₁ rises through zero with an ε₂ under 2, or under 5 if that zero is sharp. The strongest peak of energy loss can lie far higher. Over 8 eV ε₁ often grazes zero, so the plasmon can be many eV wide, and another zero could have counted. Its energy hasn't been tested against measurement.", "The remaining notes are on the crystal's structure and ground state.", "r²SCAN puts the magnetic metals Cr, Fe and Co too low in energy beside many of their compounds, so one that has been made can seem unstable, most of all where that element is among its competing phases.", "r²SCAN can give a metal moments that are too large, or that the real one lacks, and can choose the wrong order."], "caution": "The crystal's structure or ground state is in some doubt; see the notes after the results.", "structure": {"cell": {"a": 3.056, "c": 6.241}, "sites": [["Ti", "2g", 0, 0, 0.2328], ["Co", "1c", 0.5, 0.5, 0], ["Pd", "1d", 0.5, 0.5, 0.5]], "relaxed_in": "r²SCAN", "starting_structure": "a calculated one from the Alexandria database"}, "values": {"unscreened_plasma_energy_of_free_electrons_eV": 4.06, "least_unscreened_plasma_energy_over_polarisations_eV": 2.45, "polarisation_of_plasmon_and_onset": "across c", "lowest_plasmon_eV": 13.55, "interband_onset_eV": null, "reflectance_percent": {"450 nm": 48, "550 nm": 41, "633 nm": 39, "650 nm": 40}, "permittivity_at_633_nm": {"ε1": 3.2, "ε2": 11}, "dip_in_reflectance": {"wavelength_nm": 610, "reflectance_percent": 38}, "interband_ε2": {"0.5 eV": 69, "0.75 eV": 50, "1 eV": 29, "1.25 eV": 22, "1.5 eV": 18, "2 eV": 11, "3 eV": 17, "5 eV": 11}, "colour_CIELAB": {"L*": 71, "a*": -1, "b*": -7, "C*": 7}, "sunlight_absorbed_by_an_opaque_piece_percent": 44, "daylight_through_a_10_nm_film_percent": 32, "width_of_hyperbolic_range_eV": 0.0, "absorption_of_a_small_sphere_in_water_um2_per_um3": {"400 to 700 nm": 13, "700 to 1350 nm": 7.3}, "mean_interband_ε2_from_800_to_2500_nm": 35}, "ground_state": {"method": "r²SCAN", "program": "dft", "energy_above_hull_meV_per_atom": 45, "magnetic_order": "antiferromagnetic"}, "notes_on_the_results": {"notes": ["The free electrons' plasma energy is 4.06 eV (4.7 across c and 2.5 along c). The plasmon is given for light polarised across c, where the crystal conducts best. That polarisation's ε₁ first rises through zero at 1.79 eV, but with an ε₂ of 11 that is too damped to count as a plasmon. The lowest zero that is sharp, or has little loss, is the plasmon at 13.55 eV.", "Up to 8 eV, the mean ε₂ of the transitions between bands has a local peak of 18 at 2.7 eV. For light polarised across c, the ε₂ of the transitions between bands is already over 1 at 0.3 eV, the lowest energy that is looked at, so no onset is given. A clear window, in which it stays under 1 just above the plasmon, is looked for only where the plasmon lies under 5 eV.", "At 633 nm, depending on the polarisation, it reflects 37% across c and 44% along c, a contrast of 7 points.", "Between 0.5 and 5 eV, a small sphere of it in water absorbs with its most prominent peak at 1.81 eV, where its cross-section for each volume is 15 μm² per μm³ and ε is 0.51 + 11i for the polarisation that absorbs most. By 5 eV that cross-section has risen further, to 47. The sphere's plasmon needs ε₁ near −3.5 and a small ε₂.", "From 3.90 eV to 4.32 eV, ε₁ is negative for one polarisation and positive for another, and that is the widest of several such stretches. But to count as hyperbolic it has to be larger in size than ε₂ in both, and no such range is 0.05 eV wide. Within that stretch it comes nearest at 4.22 eV, where ε is −2.8 + 16i across c and 3.3 + 18i along c.", "The remaining notes are on the crystal's structure and ground state.", "The crystal's relaxation moved far from the starting structure."]}, "run_times": {"this_property": ["r²SCAN single point with independent-particle optics (8 atoms, 864 k-points, 432-point k-mesh for the optics, 138 bands, k·p interpolation between the k-points, spin-polarised): 2.9 min on 4 vCPUs (AMD EPYC)."]}}